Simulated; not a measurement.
{"formula": "SnB4O7", "space_group": "Pmn2_1", "property": "point defect", "of": {"defect": "Si on B's site", "site": ["B", "4b", 0.1227, 0.6721, 0.445]}, "method": {"name": "DD-RSH-CAM supercell at one k-point, with the atoms held where r²SCAN left them after a search in PBEsol, and corrected for its size", "program": "VASP 6.6.1, with our DFT code for the band gap and the permittivities, and pydefect 0.10.1 for the correction", "known_error": "Seventeen donors' levels were 0.19 eV from measured ones on average, but the six deeper than 0.1 eV were 0.4 off and the worst 1.7."}, "notes": ["Charges from +1 to −1 were calculated, in a supercell of 120 atoms whose images lie 9.6 Å apart. There, at one mean-value k-point, away from Γ, VASP relaxed twelve defect structures with PBEsol, and then, with r²SCAN, the best at each charge that the defect held. A relaxation stops, often at its first step in the second functional, once it is predicted to gain under 4 meV more in the first or 8 meV in the second, and that gain is counted. One that runs out of steps may have up to 50 meV left. The size correction (after Kumagai and Oba) uses a static permittivity of 13 to 27 by axis. Of two sites it is on the one that is lowest at a charge of +1, by 0.29 eV in PBEsol. Its other charges were started only there, and on another site its levels may differ.", "Only the nearest neighbours are listed, so longer bonds may be left out.", "In our tests on nine oxides of Zn, Cd or main-group metals, DD-RSH-CAM's gap was always wider than the measured one, by 0.7 eV on average. So this gap may be too wide, and levels may lie nearer one edge or both than is given.", "The remaining notes are on the crystal's structure and ground state.", "The measured crystal that matches it was made under high pressure, and may be only metastable at normal pressure.", "The gap in r²SCAN is typically 20 to 30% too narrow, by our tests."], "caution": "Some of these results are doubtful; see the notes after them.", "structure": {"cell": {"a": 10.872, "b": 4.451, "c": 4.237}, "sites": [["Sn", "2a", 0, 0.1705, 0], ["B", "4b", 0.1227, 0.6721, 0.445], ["B", "4b", 0.2489, 0.8238, 0.9143], ["O", "2a", 0, 0.768, 0.3361], ["O", "4b", 0.1382, 0.7273, 0.7744], ["O", "4b", 0.143, 0.3591, 0.3645], ["O", "4b", 0.2189, 0.8713, 0.2684]], "relaxed_in": "r²SCAN", "starting_structure": "a measured one from the Crystallography Open Database"}, "values": {"host_band_gap_eV": 5.89, "stable_charges": [1, -1], "transition_levels": [{"charges": "+1/-1", "above_valence_band_eV": 5.21, "below_conduction_band_eV": 0.69}]}, "ground_state": {"method": "r²SCAN", "program": "our DFT code", "energy_above_hull_meV_per_atom": 0, "magnetic_order": "none"}, "notes_on_the_results": {"notes": ["VASP then ran DD-RSH-CAM on three of the defect's structures and on the perfect cell, with the atoms held. Those are the states that were stable in r²SCAN or might become so, and the hybrid hasn't tested any other charge. The valence-band top is the perfect cell's highest level, moved by r²SCAN's step from its k-point to the true top, and the gap of 5.9 eV is DD-RSH-CAM's by our DFT code. These values leave out spin–orbit coupling, which narrows the ground state's gap by 0.05 eV. DD-RSH-CAM's share of exact exchange falls from 100% at short range to 27% at long range, which is the inverse of the crystal's electronic permittivity, and is half way between at 0.3 Å.", "As the Fermi level rises through the gap, the defect's charge goes from +1 to −1. (+1/−1) lies 5.21 eV above the valence-band top and 0.69 eV below the conduction-band bottom. It takes more than one electron at once (negative U), and there the charge 0 lies 0.24 eV higher.", "Counting from the valence-band top, the study from r²SCAN's energies, in HSE06's gap of 4.8 eV, has (+1/0) at 4.19 eV; (0/−1) unsettled at 4.73 eV. That puts (+1/0) 0.60 eV below HSE06's conduction-band bottom. That study's energy at a charge of 0 isn't plain r²SCAN's, whose self-interaction tends to spread a carrier. The trapped electron's energy is taken from its orbital, as calculated in the same structure without that carrier. Not all of that study's levels are settled.", "At a charge of +1, it has 4 O at 1.59 to 1.66 Å, where B had 4 O at 1.43 to 1.56 Å. At a charge of −1, it has 4 O at 1.66 to 1.80 Å, where B had 4 O at 1.43 to 1.56 Å, and lies 0.4 Å off the site, and one O atom has moved 0.8 Å off its site.", "With self-interaction taken out, the study in r²SCAN traps an electron 0.60 eV from the conduction-band bottom, at a charge of 0. Methods can differ by half an eV or more on such a carrier, even on one structure."]}, "run_times": {"this_property": ["Our DFT code, r²SCAN DFPT permittivity and Born charges with their ground state (24 atoms, 60 k-points, further k-points of its own for the field's response): 15 s on 16 vCPUs (AMD EPYC).", "Our DFT code, RPA@r²SCAN dielectric matrix at one q-point with its ground state (24 atoms, 4 k-points, 855 empty bands, 150 eV screening cutoff): 34 s on 16 vCPUs (Intel Xeon).", "Our DFT code, DD-RSH-CAM single point (24 atoms, 36 k-points): 76 s on 16 vCPUs (Intel Xeon).", "Our DFT code, DD-RSH-CAM's screened stand-in single point with band energies (24 atoms, 36 k-points, bands at 1 k-point): 75 s on 16 vCPUs (Intel Xeon).", "Our DFT code, r²SCAN single point (24 atoms, 60 k-points): 15 s on 4 vCPUs (AMD EPYC).", "Our DFT code, HSE06 single point with band energies (24 atoms, 36 k-points, bands at 1 k-point): 51 s on 16 vCPUs (AMD EPYC).", "Our DFT code, r²SCAN single point with band energies (24 atoms, 147 k-points, bands at 4 k-points): 25 s on 4 vCPUs (AMD EPYC).", "Our DFT code, r²SCAN DFPT Γ-point phonons, permittivity and Born charges with their ground state (24 atoms, 60 k-points, further k-points of its own for the field's response): 56 s on 16 vCPUs (AMD EPYC).", "pydefect, finite-size charge corrections, 21 runs: 2 to 6 s each on 4 vCPUs (AMD EPYC), summing to 61 s.", "Its runs, timed or not, include those on the perfect crystal, and the semilocal search for the defect's structures."]}}